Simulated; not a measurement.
{"formula": "YCuIn", "space_group": "Pmma", "property": "electric field gradients and quadrupole couplings", "method": {"name": "r²SCAN", "program": "dft", "known_error": "In our tests on 74 crystals, 83 quadrupole couplings of various elements lay typically 10% from the measured ones, and within 25% four times in five, though small ones can be far off."}, "notes": ["The gradients are for atoms at rest. Vzz is the tensor's principal value of largest size. A coupling is the size of eQVzz/h, for the isotope's tabulated quadrupole moment Q (Stone, IAEA, INDC(NDS)-0833, 2021). A site's number counts its element's sites in the structure's order.", "Spin–orbit coupling is left out, which can move the gradients at and beside In. In our tests it moved some heavy elements' by next to nothing, and Bi's in Bi₂Se₃ by over half."], "caution": "Some of these results are doubtful; see the notes after them.", "structure": {"cell": {"a": 13.084, "b": 3.886, "c": 7.485}, "sites": [["Y", "2e", 0.25, 0, 0.1477], ["Y", "4i", 0.0454, 0, 0.7685], ["Cu", "2e", 0.25, 0, 0.5576], ["Cu", "4j", 0.0898, 0.5, 0.0562], ["In", "2f", 0.25, 0.5, 0.8087], ["In", "4j", 0.1223, 0.5, 0.4268]], "relaxed_in": "r²SCAN", "starting_structure": "a calculated one from the Alexandria database"}, "values": {"sites": {"Y1": {"Vzz_1e21_V_per_m2": 2.92, "asymmetry": 0.36}, "Y2": {"Vzz_1e21_V_per_m2": -3.28, "asymmetry": 0.62}, "Cu1": {"Vzz_1e21_V_per_m2": 1.54, "asymmetry": 0.64, "Vzz_axis": "along b", "isotope": "63Cu", "quadrupole_coupling_size_MHz": 8.18, "highest_NQR_line_MHz": 4.36}, "Cu2": {"Vzz_1e21_V_per_m2": 3.67, "asymmetry": 0.78, "Vzz_axis": "along b", "isotope": "63Cu", "quadrupole_coupling_size_MHz": 19.5, "highest_NQR_line_MHz": 10.7}, "In1": {"Vzz_1e21_V_per_m2": -4.98, "asymmetry": 0.13, "isotope": "115In", "quadrupole_coupling_size_MHz": 93.0, "highest_NQR_line_MHz": 15.5}, "In2": {"Vzz_1e21_V_per_m2": -7.25, "asymmetry": 0.77, "isotope": "115In", "quadrupole_coupling_size_MHz": 135, "highest_NQR_line_MHz": 21.5}}}, "ground_state": {"method": "r²SCAN", "program": "dft", "energy_above_hull_meV_per_atom": 26, "magnetic_order": "none"}, "notes_on_the_results": {"notes": ["At Cu1, a coarser mesh of k-points changes the gradient by 5%.", "By Löwdin's projections, Cu1's d orbitals hold 9.72 electrons, and dxy + dx²−y² − (dxz + dyz)/2 − dz² is +0.01, with z along the axis of Vzz; Cu2's d orbitals hold 9.68 electrons, and dxy + dx²−y² − (dxz + dyz)/2 − dz² is +0.01, with z along the axis of Vzz. These counts move charge from anions to cations, so they compare only between sites with like neighbours, and to about 0.03 electron. A positive imbalance makes Vzz more positive, but uneven p orbitals, which aren't counted, often outweigh it.", "At Y1, Y2, In1 and In2, a coarser mesh of k-points may change the gradient by up to a quarter, or by 0.04 × 10²¹ V/m² where it is small.", "The remaining notes are on the crystal's structure and ground state.", "The crystal lies 26 meV per atom above another structure of this formula, one from the Materials Project in space group P-62m."]}, "run_times": {"this_property": ["r²SCAN single point with electric field gradients, 2 runs (18 atoms): 23 s (240 k-points) and 38 s (504 k-points) on 16 vCPUs (Intel Xeon).", "r²SCAN single point (18 atoms, 240 k-points): 25 s on 16 vCPUs (Intel Xeon).", "Together these used 23 vCPU-minutes."]}}